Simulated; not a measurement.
{"formula": "FeRh", "space_group": "Pm-3m", "property": "relaxed structure and formation energy", "method": {"name": "r²SCAN", "program": "dft", "known_error": "On magnetic metals in our tests, it missed measured formation enthalpies by 0.08 eV per atom and volumes by 2% on average. Its competing phases and elements may have used any of our builds. Put on one zero, their energies agreed within 0.13 meV per atom in nine of ten, but about one magnetic run in fifty ended in another state."}, "notes": ["The hull is built from a list of measured and predicted phases of these elements, in the same method. Most of those were relaxed by a learned potential and then loosely by DFT, which in a few left the potential's cell as it was.", "In our tests the cohesive energies of 22 transition metals missed by 0.4 eV per atom on average, and a compound carries its elements' errors in proportion.", "The states at the Fermi level are averaged over about 0.1 eV.", "The formation energy is relative to ferromagnetic bcc Fe and fcc Rh.", "r²SCAN puts the magnetic metals Cr, Fe and Co too low in energy beside many of their compounds, so one that has been made can seem unstable, most of all where that element is among its competing phases. In our tests, the formation energies of CoSb, Co₂P, Zr₂Co, HfCo₂, FeGe, FeSi and Cr₃Si lay about 0.1 to 0.2 eV per atom above measured ones, but those of Pt's alloys with Cr or Fe (CrPt₃, FePt, FePt₃ and Fe₃Pt) lay about as far below.", "The calculation leaves out spin–orbit coupling, which is strong on Rh, and can change or remove the moments, and with them the order and any gap.", "r²SCAN can give a metal moments that are too large, or that the real one lacks, and can choose the wrong order."], "values": {"formation_energy_eV_per_atom": -0.235, "energy_above_hull_meV_per_atom": 0, "cohesive_energy_eV_per_atom": 5.29, "band_gap_eV": 0.0, "states_at_fermi_level_per_eV_per_atom": 0.86, "unenhanced_sommerfeld_coefficient_mJ_per_K2_per_mol_of_atoms": 2.02, "density_g_per_cm3": 9.84, "volume_Å3_per_atom": 13.39, "magnetic_order": "ferromagnetic", "kind_of_order_is_decided_in_this_method": true, "net_moment_μB_per_formula_unit": 4.4, "dimensions_of_bonding": 3, "is_polar": false, "nearest_neighbours_Å": {"Fe–Rh": 2.59}, "neighbours": {"Fe": "8 Rh at 2.59 Å and 6 Fe at 2.99 Å", "Rh": "8 Fe at 2.59 Å and 6 Rh at 2.99 Å"}, "lowest_mixture_of_other_formulas": [{"formula": "Fe9Rh7", "space_group": "Pm-3m", "share_of_atoms": 0.857, "formation_energy_eV_per_atom": -0.226, "structure_is_by_analogy": true}, {"formula": "FeRh7", "space_group": "Fm-3m", "share_of_atoms": 0.143, "formation_energy_eV_per_atom": -0.065, "structure_is_from": "Alexandria"}], "energy_above_that_mixture_meV_per_atom": -32}, "measured": ["Measured at an unlisted temperature: a = 2.993 Å (Makhlouf et al., Journal of Magnetism and Magnetic Materials 135, 257, 1994; COD 1541194). The relaxed volume is 0.1% smaller.", "The measured magnetic order of its Fe atoms is antiferromagnetic, with nearest Fe neighbours antiparallel and (111) planes ferromagnetic, by neutron scattering (quoted by Lee et al., arXiv:1104.5258, 2011).", "The measured ordered moment of its Fe atoms is 3.3 μB, in the antiferromagnetic phase, by neutron diffraction (quoted by Wolloch et al., arXiv:1608.04268, 2016).", "The measured Curie temperature of its Fe atoms is 675 K, with antiferromagnetic order below about 370 K, by magnetometry, on a bulk sample (quoted by Eggert et al., RSC Advances, 2020).", "The measured isotropic Young's modulus is 170 GPa, in the antiferromagnetic phase (quoted by Cooke et al., Physical Review Letters, 2012). In a magnet, the spins and their domains can soften a measured modulus.", "A real order can be non-collinear, or repeat over a longer distance than any of the few arrangements that are calculated.", "An ordered moment that is measured by neutrons includes the orbital part, and in an antiferromagnet is lowered by zero-point fluctuations of the spins, while a calculated one is the spin within a sphere.", "Measured: saturation moment per atom 1.85 μB (CsCl-type, polycrystal, 52.0 at.% Rh; high-temperature ferromagnetic phase, extrapolated to 0 K, magnetization).", "Measured: volume 13.41 Å³/atom (diffraction)."], "structure": {"cell": {"a": 2.992}, "sites": [["Fe", "1a", 0, 0, 0], ["Rh", "1b", 0.5, 0.5, 0.5]], "relaxed_in": "r²SCAN", "before_relaxation": {"source": "a calculated one from the Alexandria database", "space_group": "Cmmm", "cell": {"a": 5.716, "b": 6.669, "c": 2.763}, "sites": [["Fe", "4g", 0.2079, 0, 0], ["Rh", "4j", 0, 0.2825, 0.5]]}}, "notes_on_the_results": {"notes": ["DFT reaches this structure both by itself and after a learned potential has taken the relaxation's first steps. No distortion of lower symmetry was looked for, except any that an order of spins or orbitals brings, so the crystal may be unstable against one.", "The crystal's relaxation began in space group Cmmm with 4 atoms in the primitive cell, and ended within 0.03 Å of the higher symmetry of space group Pm-3m.", "Learned potentials relaxed some other structures of this formula and put them higher, and DFT didn't calculate them. The nearest is in space group R-3m, and is estimated to lie about 175 meV per atom higher.", "The relaxed crystal is itself among the listed phases, one from the Materials Project, and the Materials Project or the COD lists a sample in its space group."]}, "run_times": {"relaxation_and_ground_state": ["The learned potential PET-OMat, first guess at the structure, which DFT may not use (4 atoms): 8 s on 4 vCPUs (AMD EPYC).", "r²SCAN single point, 22 runs: from 6 s (4 atoms, 160 k-points, spin-polarised) to 32 s (16 atoms, 196 k-points, spin-polarised, light settings) on 4 vCPUs (Intel Xeon), summing to 5.2 min.", "r²SCAN single point (16 atoms, 224 k-points, spin-polarised, light settings): 19 s on 16 vCPUs (Intel Xeon).", "r²SCAN relaxation, 8 runs (spin-polarised): from 10 s (4 atoms, 686 k-points, 6 steps) to 30 s (8 atoms, 810 k-points, 5 steps) on 16 vCPUs (Intel Xeon), summing to 2.5 min.", "r²SCAN relaxation, 2 runs (4 atoms, spin-polarised): 15 s (300 k-points, 4 steps) and 21 s (288 k-points, 6 steps) on 4 vCPUs (Intel Xeon).", "r²SCAN single point with band energies (2 atoms, 7,680 k-points, bands at 637 k-points, spin-polarised): 31 s on 4 vCPUs (Intel Xeon).", "Together these used 70 vCPU-minutes."]}}